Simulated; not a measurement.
{"material": "amorphous Al₀.₅Mg₀.₅O₁.₀₇N₀.₁₂ on 4H-SiC", "family": "amorphous insulators on GaN and silicon carbide", "design": {"channel": "4H-SiC", "host": "Al", "guest": "Mg", "share": 0.5, "nitrogen": 0.1}, "what": "one cell of amorphous Al₀.₅Mg₀.₅O₁.₀₇N₀.₁₂", "formula": "Al29Mg29N7O62", "method": "Quenched from the melt with the learned potential PET-MAD, which also gave the vibrations, and relaxed with its cell in r²SCAN (our DFT code). The gap with vibrations is from one snapshot, so its difference from the gap at rest is noisy. A gap is at Γ. It passes over one filled level for every 20 anions, and up to as many empty ones that are spread over fewer than ten atoms. The optical permittivity is from r²SCAN in VASP.", "check_against_measurements": {"summary": "Barriers for holes were compared with 18 photoemission values from three groups, mostly of simple oxides on GaN. A change of insulator within one group's values was 0.63 eV off, against 1.03 eV for predicting no change, but among the metal oxides alone it was hardly better than predicting no change. Barriers for electrons failed the same check (1.6 eV off, no better than no change), and oxynitrides, the interface's own dipole and the other properties are unchecked.", "properties": {"barrier for holes": {"bar": "missed, with an error in a change of 0.63 eV, where 0.5 was allowed and predicting no change gives 1.03", "least_change_taken_as_resolved": "0.65 eV"}}, "failed": {"barrier for electrons": "an error in a change of 1.63 eV, against a bar of 0.50 and 1.60 for predicting no change"}}, "known_limit": "Against 12 measured cases on GaN and SiC, ten of this method's conduction edges were within about 0.8 eV, as often high as low. MgO's was about 3 eV too low, and that of an oxide of Al and Ti 1.5 eV too high. So a change in the barrier for electrons between insulators was no better than predicting none.", "caveats": ["By our own rule, a cell is partly crystallised if its cations' strongest Bragg peak is over half a perfect crystal's. Glassy ones have 0.15 to 0.4 of it, and some lie between.", "The hybrid's gaps of these glasses can miss those of real films by about 2 eV either way. Silica's is 9.9 eV against a measured 8.9 (Afanas'ev and Stesmans, 2000), and MgO's barriers on GaN are 2.3 eV for holes and 0.1 for electrons, against a measured 1.2 and 2.8 (Supardan and colleagues, 2019)."], "quench_ps": 13.8, "partly_crystallised": false, "density_g_cm3": 2.768, "optical_permittivity_zz": 2.81, "gap_ev": {"r2scan": 3.061, "hse06": 3.978, "dielectric_dependent_pbe0": 5.639, "dielectric_dependent_pbe0_with_vibrations": 5.588}, "cations": {"Al": {"anions_around": 4.034, "median_bond_angstrom": 1.786}, "Mg": {"anions_around": 4.414, "median_bond_angstrom": 2.052}}, "largest_force_left_ev_angstrom": 0.054, "structure_from_learned_potential": {"lattice_angstrom": [[11.554, 0.0, 0.0], [0.0, 11.554, 0.0], [0.0, 0.0, 11.554]], "sites_fractional": [["Mg", 0.3614, 0.5417, 0.1155], ["O", 0.4924, 0.2369, 0.0805], ["N", 0.9105, 0.096, 0.8147], ["O", 0.9488, 0.0892, 0.0555], ["O", 0.6633, 0.292, 0.2117], ["O", 0.942, 0.544, 0.8746], ["O", 0.1317, 0.3263, 0.3447], ["Mg", 0.8034, 0.7956, 0.1251], ["O", 0.4879, 0.7256, 0.373], ["Mg", 0.7988, 0.4918, 0.9428], ["O", 0.3805, 0.5092, 0.7492], ["N", 0.2669, 0.0919, 0.4584], ["O", 0.1217, 0.0112, 0.9167], ["O", 0.7767, 0.484, 0.1071], ["Al", 0.4792, 0.1496, 0.7126], ["O", 0.2779, 0.5244, 0.2718], ["Al", 0.2521, 0.0212, 0.6034], ["Al", 0.0666, 0.1176, 0.811], ["Mg", 0.4502, 0.5618, 0.3146], ["Mg", 0.4092, 0.418, 0.6108], ["O", 0.6416, 0.7953, 0.1724], ["Mg", 0.7355, 0.1619, 0.2974], ["Mg", 0.108, 0.4665, 0.2292], ["Al", 0.4016, 0.9585, 0.0567], ["Mg", 0.286, 0.9834, 0.8563], ["Mg", 0.1629, 0.3255, 0.0016], ["Al", 0.6698, 0.9972, 0.9519], ["Mg", 0.4753, 0.3086, 0.2271], ["O", 0.325, 0.3628, 0.9692], ["Al", 0.4063, 0.6609, 0.7618], ["Al", 0.3938, 0.7921, 0.2647], ["Al", 0.2433, 0.732, 0.9316], ["Mg", 0.2587, 0.4272, 0.414], ["O", 0.6429, 0.1687, 0.6933], ["Mg", 0.1879, 0.9547, 0.3655], ["Mg", 0.8888, 0.3834, 0.5548], ["Al", 0.8647, 0.1706, 0.9468], ["O", 0.9491, 0.877, 0.1956], ["O", 0.1464, 0.1085, 0.6809], ["O", 0.1766, 0.2252, 0.1251], ["Mg", 0.5225, 0.8938, 0.7015], ["O", 0.6935, 0.5144, 0.3287], ["Al", 0.299, 0.4758, 0.8732], ["N", 0.7012, 0.156, 0.9585], ["Mg", 0.1378, 0.4994, 0.651], ["O", 0.3681, 0.2848, 0.3472], ["Al", 0.3495, 0.2194, 0.4837], ["N", 0.3271, 0.0848, 0.9985], ["O", 0.0941, 0.7061, 0.9415], ["O", 0.51, 0.4683, 0.1842], ["Mg", 0.6748, 0.7364, 0.3331], ["Al", 0.0758, 0.5558, 0.9506], ["O", 0.544, 0.9322, 0.0087], ["Al", 0.9792, 0.0297, 0.1965], ["Al", 0.6518, 0.498, 0.4735], ["N", 0.9083, 0.1376, 0.2952], ["O", 0.6626, 0.4643, 0.8451], ["O", 0.3176, 0.8532, 0.9801], ["Mg", 0.1133, 0.2486, 0.5848], ["Mg", 0.6411, 0.2873, 0.8447], ["O", 0.6689, 0.9347, 0.8086], ["O", 0.0468, 0.6221, 0.253], ["Al", 0.692, 0.9894, 0.4799], ["Al", 0.5981, 0.9338, 0.2182], ["O", 0.9622, 0.2384, 0.4889], ["O", 0.2588, 0.8053, 0.3257], ["O", 0.8272, 0.0299, 0.5434], ["Mg", 0.9505, 0.9532, 0.9285], ["Al", 0.6385, 0.6138, 0.8447], ["Al", 0.9761, 0.7548, 0.2866], ["Mg", 0.8694, 0.5431, 0.3073], ["O", 0.2728, 0.7276, 0.7801], ["O", 0.0206, 0.3787, 0.6568], ["O", 0.2669, 0.3335, 0.5608], ["O", 0.0992, 0.2484, 0.875], ["Mg", 0.0139, 0.8797, 0.5503], ["O", 0.6498, 0.1364, 0.445], ["O", 0.1387, 0.0258, 0.2014], ["Al", 0.5043, 0.6659, 0.5128], ["O", 0.5038, 0.6764, 0.8751], ["Mg", 0.547, 0.7471, 0.0381], ["O", 0.2902, 0.5908, 0.9742], ["O", 0.2242, 0.5767, 0.5145], ["Mg", 0.224, 0.1908, 0.284], ["Mg", 0.7796, 0.0476, 0.7149], ["O", 0.6673, 0.9133, 0.3548], ["O", 0.6639, 0.658, 0.5091], ["Mg", 0.997, 0.3731, 0.8228], ["O", 0.8953, 0.534, 0.4807], ["Al", 0.3955, 0.2239, 0.9669], ["O", 0.6455, 0.8895, 0.5846], ["O", 0.4733, 0.2385, 0.8342], ["Al", 0.6327, 0.1893, 0.0943], ["O", 0.0721, 0.454, 0.063], ["O", 0.4574, 0.7338, 0.6386], ["Al", 0.9875, 0.2743, 0.3369], ["Mg", 0.1827, 0.6599, 0.3613], ["O", 0.8324, 0.7058, 0.2791], ["N", 0.3904, 0.0187, 0.7043], ["O", 0.425, 0.6917, 0.1553], ["O", 0.1815, 0.886, 0.5934], ["O", 0.4743, 0.2468, 0.5809], ["O", 0.7093, 0.3684, 0.5389], ["O", 0.8753, 0.3257, 0.9468], ["O", 0.9036, 0.8311, 0.8162], ["Al", 0.9303, 0.0902, 0.4477], ["Al", 0.762, 0.81, 0.8622], ["O", 0.7872, 0.9049, 0.9931], ["Al", 0.9608, 0.6586, 0.5306], ["Al", 0.7284, 0.7612, 0.6044], ["O", 0.9349, 0.3937, 0.2643], ["Al", 0.6632, 0.4469, 0.1956], ["O", 0.4402, 0.9296, 0.2087], ["N", 0.4914, 0.5088, 0.4863], ["O", 0.0347, 0.9883, 0.43], ["Mg", 0.211, 0.726, 0.6163], ["O", 0.0388, 0.748, 0.4303], ["O", 0.6527, 0.0685, 0.1823], ["Mg", 0.9878, 0.6948, 0.8006], ["O", 0.7053, 0.7077, 0.7429], ["Mg", 0.9137, 0.3815, 0.1015], ["Al", 0.1729, 0.0863, 0.0563], ["O", 0.0542, 0.652, 0.6525], ["O", 0.8716, 0.776, 0.571], ["Al", 0.6308, 0.2376, 0.5552], ["O", 0.1525, 0.4784, 0.8337], ["O", 0.7169, 0.6872, 0.9575]]}, "structure_after_r2scan": {"lattice_angstrom": [[11.626, -0.044, 0.025], [-0.044, 11.472, 0.015], [0.025, 0.015, 11.594]], "sites_fractional": [["Mg", 0.3615, 0.5424, 0.1157], ["O", 0.4948, 0.2395, 0.0783], ["N", 0.911, 0.0973, 0.8142], ["O", 0.9432, 0.0896, 0.0554], ["O", 0.6647, 0.2921, 0.2099], ["O", 0.9434, 0.5434, 0.8752], ["O", 0.1312, 0.3258, 0.3442], ["Mg", 0.8031, 0.7983, 0.129], ["O", 0.4865, 0.7267, 0.3728], ["Mg", 0.798, 0.4961, 0.9436], ["O", 0.3816, 0.5079, 0.7491], ["N", 0.2684, 0.0905, 0.4588], ["O", 0.1217, 0.0135, 0.9195], ["O", 0.7783, 0.4861, 0.1082], ["Al", 0.4786, 0.1491, 0.712], ["O", 0.2773, 0.5251, 0.2718], ["Al", 0.2531, 0.0207, 0.6043], ["Al", 0.0668, 0.1186, 0.8123], ["Mg", 0.4493, 0.5611, 0.3153], ["Mg", 0.4089, 0.418, 0.6098], ["O", 0.6417, 0.7948, 0.1733], ["Mg", 0.7356, 0.1609, 0.2961], ["Mg", 0.1072, 0.4672, 0.2284], ["Al", 0.4026, 0.957, 0.0551], ["Mg", 0.2855, 0.9857, 0.8564], ["Mg", 0.1631, 0.3252, 0.0018], ["Al", 0.6691, 0.9949, 0.9514], ["Mg", 0.4776, 0.3078, 0.227], ["O", 0.3249, 0.362, 0.9679], ["Al", 0.4077, 0.6605, 0.761], ["Al", 0.3927, 0.7922, 0.2648], ["Al", 0.2445, 0.7314, 0.9301], ["Mg", 0.2577, 0.4267, 0.4135], ["O", 0.6414, 0.1667, 0.6921], ["Mg", 0.1869, 0.9546, 0.3685], ["Mg", 0.8888, 0.3827, 0.5553], ["Al", 0.8623, 0.1704, 0.946], ["O", 0.9495, 0.8775, 0.1955], ["O", 0.1476, 0.1081, 0.6827], ["O", 0.177, 0.225, 0.1257], ["Mg", 0.5227, 0.894, 0.7016], ["O", 0.6952, 0.5123, 0.3298], ["Al", 0.2992, 0.4753, 0.8723], ["N", 0.7003, 0.1546, 0.9568], ["Mg", 0.135, 0.4998, 0.6514], ["O", 0.368, 0.2857, 0.3457], ["Al", 0.3509, 0.2193, 0.4823], ["N", 0.3289, 0.0848, 0.0001], ["O", 0.0959, 0.7067, 0.9396], ["O", 0.5118, 0.4699, 0.1849], ["Mg", 0.6747, 0.7365, 0.3341], ["Al", 0.077, 0.5556, 0.9488], ["O", 0.543, 0.9289, 0.0064], ["Al", 0.9785, 0.0317, 0.1944], ["Al", 0.6514, 0.4982, 0.4737], ["N", 0.9085, 0.1376, 0.2951], ["O", 0.6639, 0.462, 0.8447], ["O", 0.3166, 0.8535, 0.9786], ["Mg", 0.1136, 0.2472, 0.5846], ["Mg", 0.6402, 0.2853, 0.8441], ["O", 0.6702, 0.9317, 0.8089], ["O", 0.0456, 0.6223, 0.2551], ["Al", 0.6911, 0.9906, 0.4802], ["Al", 0.5971, 0.9332, 0.2197], ["O", 0.9623, 0.2394, 0.4874], ["O", 0.2588, 0.8056, 0.3263], ["O", 0.8255, 0.0313, 0.5425], ["Mg", 0.9493, 0.9539, 0.9299], ["Al", 0.6372, 0.6119, 0.8431], ["Al", 0.9754, 0.7555, 0.2875], ["Mg", 0.8698, 0.543, 0.3085], ["O", 0.2749, 0.7262, 0.7791], ["O", 0.02, 0.3771, 0.6573], ["O", 0.2676, 0.3322, 0.5589], ["O", 0.1002, 0.2506, 0.8742], ["Mg", 0.0148, 0.8814, 0.5535], ["O", 0.6498, 0.1376, 0.4443], ["O", 0.1372, 0.0251, 0.2007], ["Al", 0.5051, 0.6663, 0.5118], ["O", 0.504, 0.6749, 0.8744], ["Mg", 0.5482, 0.7455, 0.0387], ["O", 0.2905, 0.5901, 0.9738], ["O", 0.2215, 0.5763, 0.5145], ["Mg", 0.2238, 0.1909, 0.2847], ["Mg", 0.78, 0.0464, 0.7149], ["O", 0.6668, 0.9143, 0.3553], ["O", 0.664, 0.6599, 0.5073], ["Mg", 0.9954, 0.3716, 0.8231], ["O", 0.8958, 0.5342, 0.4812], ["Al", 0.3973, 0.2246, 0.9667], ["O", 0.6458, 0.8908, 0.5856], ["O", 0.4732, 0.238, 0.8333], ["Al", 0.6331, 0.1896, 0.0928], ["O", 0.072, 0.4546, 0.0622], ["O", 0.4605, 0.733, 0.6385], ["Al", 0.9875, 0.2745, 0.3361], ["Mg", 0.1809, 0.6604, 0.3625], ["O", 0.832, 0.7071, 0.2813], ["N", 0.3897, 0.0175, 0.7045], ["O", 0.4245, 0.6927, 0.1551], ["O", 0.1809, 0.8853, 0.5952], ["O", 0.4744, 0.2458, 0.5797], ["O", 0.709, 0.3693, 0.541], ["O", 0.8745, 0.3261, 0.9476], ["O", 0.9037, 0.8304, 0.819], ["Al", 0.9294, 0.0903, 0.4471], ["Al", 0.7622, 0.8077, 0.8623], ["O", 0.7852, 0.9028, 0.9934], ["Al", 0.9598, 0.6602, 0.5313], ["Al", 0.728, 0.7619, 0.6043], ["O", 0.9365, 0.3942, 0.2631], ["Al", 0.6643, 0.4484, 0.1963], ["O", 0.4407, 0.9299, 0.2078], ["N", 0.4923, 0.5083, 0.4854], ["O", 0.0359, 0.9914, 0.4344], ["Mg", 0.2108, 0.7253, 0.6175], ["O", 0.0376, 0.7503, 0.4306], ["O", 0.6515, 0.068, 0.181], ["Mg", 0.988, 0.6951, 0.8006], ["O", 0.7062, 0.7055, 0.7421], ["Mg", 0.9133, 0.3822, 0.1009], ["Al", 0.1771, 0.0853, 0.0579], ["O", 0.0529, 0.6533, 0.6523], ["O", 0.8712, 0.7772, 0.5727], ["Al", 0.6301, 0.2375, 0.5552], ["O", 0.1538, 0.4801, 0.8322], ["O", 0.716, 0.6831, 0.9559]]}, "run_times": ["r²SCAN and HSE06 on the channel's crystal in our DFT code (8 atoms): 8 s on 16 vCPUs (Intel Xeon).", "melt, quench and vibrations of the glass with PET-MAD, 6 runs (127 atoms): 1,495 to 3,050 s each on 4 vCPUs (AMD EPYC, Intel Xeon).", "r²SCAN relaxation of the glass in our DFT code, 6 runs (127 atoms): 108 to 503 s each on 16 vCPUs (Intel Xeon).", "levels of the glass in our DFT code, once with HSE06 and twice with dielectric-dependent PBE0, 6 runs (127 atoms): 316 to 411 s each on 16 vCPUs (Intel Xeon).", "melt and quench of the insulator on the channel with PET-MAD, 10 runs (302 atoms): 860 to 1,791 s each on 16 vCPUs (AMD EPYC, Intel Xeon).", "r²SCAN relaxation of the stack in our DFT code, 10 runs (398 atoms): 168 to 480 s each on 16 vCPUs (Intel Xeon)."]}